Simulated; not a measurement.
{"material": "amorphous Dy₀.₆Si₀.₄O₁.₂₄N₀.₃₁ on GaN", "family": "amorphous insulators on GaN and silicon carbide", "design": {"channel": "GaN", "host": "Dy", "guest": "Si", "share": 0.4, "nitrogen": 0.2}, "what": "one cell of amorphous Dy₀.₆Si₀.₄O₁.₂₄N₀.₃₁", "formula": "Dy25N13O52Si17", "method": "Quenched from the melt with the learned potential PET-MAD, which also gave the vibrations, and relaxed with its cell in r²SCAN (our DFT code). The gap with vibrations is from one snapshot, so its difference from the gap at rest is noisy. A gap is at Γ. It passes over one filled level for every 20 anions, and up to as many empty ones that are spread over fewer than ten atoms. The optical permittivity is from r²SCAN in VASP.", "check_against_measurements": {"summary": "Barriers for holes were compared with 18 photoemission values from three groups, mostly of simple oxides on GaN. A change of insulator within one group's values was 0.63 eV off, against 1.03 eV for predicting no change, but among the metal oxides alone it was hardly better than predicting no change. Barriers for electrons failed the same check (1.6 eV off, no better than no change), and oxynitrides, the interface's own dipole and the other properties are unchecked.", "properties": {"barrier for holes": {"bar": "missed, with an error in a change of 0.63 eV, where 0.5 was allowed and predicting no change gives 1.03", "least_change_taken_as_resolved": "0.65 eV"}}, "failed": {"barrier for electrons": "an error in a change of 1.63 eV, against a bar of 0.50 and 1.60 for predicting no change"}}, "known_limit": "Against 12 measured cases on GaN and SiC, ten of this method's conduction edges were within about 0.8 eV, as often high as low. MgO's was about 3 eV too low, and that of an oxide of Al and Ti 1.5 eV too high. So a change in the barrier for electrons between insulators was no better than predicting none. Where our DFT code holds a lanthanide's 4f shell in the core, it uses pslibrary's PAW files with an added f projector. That projector was set by agreement with VASP, so a repeat in VASP isn't wholly independent.", "caveats": ["The learned potential treated Dy as Y. DFT has Dy with its 4f shell in the core, so the edges leave out any 4f levels.", "By our own rule, a cell is partly crystallised if its cations' strongest Bragg peak is over half a perfect crystal's. Glassy ones have 0.15 to 0.4 of it, and some lie between.", "The hybrid's gaps of these glasses can miss those of real films by about 2 eV either way. Silica's is 9.9 eV against a measured 8.9 (Afanas'ev and Stesmans, 2000), and MgO's barriers on GaN are 2.3 eV for holes and 0.1 for electrons, against a measured 1.2 and 2.8 (Supardan and colleagues, 2019)."], "quench_ps": 13.8, "partly_crystallised": false, "density_g_cm3": 6.319, "optical_permittivity_zz": 3.569, "gap_ev": {"r2scan": 3.602, "hse06": 4.448, "dielectric_dependent_pbe0": 5.43, "dielectric_dependent_pbe0_with_vibrations": 5.252}, "cations": {"Dy": {"anions_around": 6.56, "median_bond_angstrom": 2.348}, "Si": {"anions_around": 4.0, "median_bond_angstrom": 1.658}}, "largest_force_left_ev_angstrom": 0.038, "structure_from_learned_potential": {"lattice_angstrom": [[11.393, 0.0, 0.0], [0.0, 11.393, 0.0], [0.0, 0.0, 11.393]], "sites_fractional": [["O", 0.1991, 0.8836, 0.8792], ["O", 0.3661, 0.5698, 0.6256], ["O", 0.4642, 0.0311, 0.3707], ["O", 0.9818, 0.7364, 0.0274], ["O", 0.7375, 0.0102, 0.497], ["O", 0.9569, 0.9794, 0.3355], ["Si", 0.661, 0.311, 0.9468], ["Si", 0.5354, 0.8856, 0.6765], ["Dy", 0.4578, 0.0096, 0.1704], ["O", 0.4286, 0.8126, 0.4284], ["Dy", 0.8435, 0.5836, 0.3936], ["O", 0.5299, 0.2574, 0.951], ["N", 0.7716, 0.7637, 0.3047], ["Si", 0.1732, 0.0315, 0.863], ["Si", 0.2361, 0.1083, 0.6116], ["O", 0.8172, 0.8014, 0.8276], ["Dy", 0.5342, 0.6404, 0.5483], ["Si", 0.4336, 0.5321, 0.7488], ["O", 0.3448, 0.5902, 0.1048], ["O", 0.7743, 0.4575, 0.2557], ["Dy", 0.1044, 0.8856, 0.4256], ["Dy", 0.6932, 0.4068, 0.6365], ["Dy", 0.6375, 0.8893, 0.3877], ["O", 0.2625, 0.3827, 0.2873], ["N", 0.2615, 0.9844, 0.5195], ["N", 0.8471, 0.1683, 0.2267], ["Dy", 0.1853, 0.4947, 0.8002], ["O", 0.1152, 0.5679, 0.9608], ["O", 0.9787, 0.4343, 0.3821], ["N", 0.2204, 0.1342, 0.9648], ["Dy", 0.6626, 0.8938, 0.957], ["O", 0.643, 0.4463, 0.9906], ["O", 0.8943, 0.1753, 0.4617], ["O", 0.8838, 0.5452, 0.928], ["Si", 0.6708, 0.738, 0.1921], ["N", 0.2647, 0.0511, 0.7454], ["Dy", 0.3848, 0.7781, 0.937], ["N", 0.0267, 0.0374, 0.8309], ["O", 0.5916, 0.6175, 0.1993], ["Dy", 0.9229, 0.3592, 0.2154], ["N", 0.8576, 0.0907, 0.6797], ["O", 0.3573, 0.5973, 0.8573], ["O", 0.7518, 0.7496, 0.0728], ["Si", 0.1617, 0.2739, 0.9652], ["Dy", 0.5143, 0.1758, 0.5048], ["Dy", 0.0089, 0.8146, 0.8586], ["Dy", 0.4421, 0.4518, 0.9921], ["O", 0.6299, 0.8092, 0.5842], ["O", 0.1741, 0.7319, 0.5238], ["O", 0.0573, 0.1956, 0.3247], ["Si", 0.7926, 0.1299, 0.5515], ["O", 0.1047, 0.6812, 0.7314], ["Dy", 0.7037, 0.6114, 0.9026], ["Si", 0.3793, 0.304, 0.2485], ["O", 0.0063, 0.9078, 0.6295], ["O", 0.7579, 0.2268, 0.0182], ["O", 0.4889, 0.3664, 0.5791], ["O", 0.6184, 0.1066, 0.1674], ["N", 0.5626, 0.8442, 0.2056], ["O", 0.0779, 0.2873, 0.0836], ["O", 0.1318, 0.4997, 0.5892], ["O", 0.7237, 0.3172, 0.8187], ["Dy", 0.3263, 0.4414, 0.4757], ["Dy", 0.9022, 0.2497, 0.8108], ["O", 0.8977, 0.3493, 0.6525], ["O", 0.4744, 0.9694, 0.9752], ["O", 0.4651, 0.3791, 0.1659], ["O", 0.0858, 0.9481, 0.1019], ["Si", 0.9989, 0.0414, 0.6851], ["O", 0.224, 0.9649, 0.2788], ["Dy", 0.597, 0.455, 0.3068], ["Si", 0.4016, 0.2995, 0.6755], ["O", 0.3026, 0.8283, 0.1213], ["O", 0.0901, 0.3183, 0.8483], ["Si", 0.1787, 0.8698, 0.1786], ["O", 0.0995, 0.7779, 0.2553], ["N", 0.5807, 0.5497, 0.741], ["O", 0.6908, 0.2277, 0.5515], ["Si", 0.9834, 0.5925, 0.0143], ["Si", 0.7525, 0.1214, 0.1253], ["O", 0.5636, 0.7327, 0.9441], ["N", 0.293, 0.245, 0.579], ["Dy", 0.1887, 0.4911, 0.1347], ["O", 0.2609, 0.3744, 0.9949], ["Dy", 0.4193, 0.7002, 0.2449], ["O", 0.4819, 0.1855, 0.7066], ["O", 0.4914, 0.9821, 0.574], ["O", 0.3409, 0.1785, 0.1947], ["O", 0.4378, 0.5633, 0.3859], ["O", 0.4581, 0.3, 0.3682], ["Dy", 0.2486, 0.8417, 0.6805], ["Dy", 0.1559, 0.1237, 0.174], ["Si", 0.934, 0.1206, 0.3323], ["Dy", 0.0293, 0.3257, 0.5194], ["O", 0.6312, 0.949, 0.7619], ["Dy", 0.4192, 0.1209, 0.8752], ["N", 0.37, 0.3945, 0.7823], ["Si", 0.3951, 0.9466, 0.4654], ["O", 0.0876, 0.1276, 0.6048], ["O", 0.7964, 0.9945, 0.069], ["O", 0.9953, 0.5317, 0.1433], ["Si", 0.0842, 0.6401, 0.5899], ["Dy", 0.7933, 0.8858, 0.661], ["O", 0.9536, 0.6606, 0.5412], ["Dy", 0.9067, 0.8521, 0.1693], ["N", 0.6804, 0.5282, 0.4827], ["N", 0.4258, 0.8102, 0.7305]]}, "structure_after_r2scan": {"lattice_angstrom": [[11.438, 0.403, -0.132], [0.403, 11.039, -0.232], [-0.132, -0.232, 11.579]], "sites_fractional": [["O", 0.2257, 0.8851, 0.8766], ["O", 0.351, 0.5925, 0.6251], ["O", 0.449, 0.0295, 0.3706], ["O", 0.9487, 0.7429, 0.0346], ["O", 0.7639, 0.9869, 0.4956], ["O", 0.9627, 0.9694, 0.3309], ["Si", 0.6528, 0.3004, 0.9478], ["Si", 0.5517, 0.8879, 0.6731], ["Dy", 0.4704, 0.0196, 0.1662], ["O", 0.4376, 0.8056, 0.4344], ["Dy", 0.8282, 0.5747, 0.4092], ["O", 0.5255, 0.2474, 0.9343], ["N", 0.77, 0.7524, 0.3129], ["Si", 0.1904, 0.0371, 0.8578], ["Si", 0.2371, 0.1082, 0.6133], ["O", 0.8492, 0.8319, 0.8241], ["Dy", 0.5245, 0.6431, 0.5546], ["Si", 0.4182, 0.5405, 0.745], ["O", 0.3573, 0.6145, 0.0835], ["O", 0.7763, 0.4494, 0.2659], ["Dy", 0.115, 0.8815, 0.4273], ["Dy", 0.6806, 0.3944, 0.6336], ["Dy", 0.6355, 0.8833, 0.4012], ["O", 0.2467, 0.4092, 0.2775], ["N", 0.2637, 0.9754, 0.524], ["N", 0.8592, 0.1692, 0.2196], ["Dy", 0.1711, 0.501, 0.807], ["O", 0.1046, 0.6039, 0.9609], ["O", 0.982, 0.4405, 0.3947], ["N", 0.2278, 0.1363, 0.9663], ["Dy", 0.6871, 0.8796, 0.9414], ["O", 0.6229, 0.4368, 0.005], ["O", 0.8953, 0.1703, 0.4595], ["O", 0.8845, 0.5304, 0.9245], ["Si", 0.667, 0.729, 0.201], ["N", 0.2774, 0.0539, 0.7431], ["Dy", 0.4023, 0.7812, 0.9478], ["N", 0.0433, 0.0372, 0.8244], ["O", 0.5896, 0.6099, 0.209], ["Dy", 0.9407, 0.3626, 0.2229], ["N", 0.8644, 0.0949, 0.6774], ["O", 0.3441, 0.6162, 0.8506], ["O", 0.7407, 0.7366, 0.0838], ["Si", 0.1573, 0.2788, 0.9682], ["Dy", 0.5039, 0.1818, 0.4939], ["Dy", 0.0331, 0.8274, 0.8949], ["Dy", 0.4245, 0.444, 0.9843], ["O", 0.6489, 0.8004, 0.5921], ["O", 0.1557, 0.7095, 0.5157], ["O", 0.0585, 0.193, 0.3237], ["Si", 0.7996, 0.1183, 0.5467], ["O", 0.102, 0.6965, 0.7353], ["Dy", 0.693, 0.5689, 0.899], ["Si", 0.3609, 0.3146, 0.2429], ["O", 0.0244, 0.9128, 0.6064], ["O", 0.7458, 0.2122, 0.02], ["O", 0.4658, 0.3752, 0.573], ["O", 0.6213, 0.1288, 0.1946], ["N", 0.5599, 0.8437, 0.2212], ["O", 0.0636, 0.2776, 0.0739], ["O", 0.1108, 0.4982, 0.6086], ["O", 0.7229, 0.3278, 0.8309], ["Dy", 0.3127, 0.4609, 0.4679], ["Dy", 0.9065, 0.2587, 0.8096], ["O", 0.886, 0.3556, 0.6542], ["O", 0.5012, 0.9642, 0.9822], ["O", 0.4458, 0.3798, 0.1602], ["O", 0.0918, 0.9179, 0.0913], ["Si", 0.0064, 0.0412, 0.6823], ["O", 0.2047, 0.9598, 0.2822], ["Dy", 0.5936, 0.4441, 0.3046], ["Si", 0.3889, 0.3046, 0.6689], ["O", 0.3269, 0.8624, 0.1198], ["O", 0.0881, 0.3245, 0.8487], ["Si", 0.1974, 0.8608, 0.1742], ["O", 0.1788, 0.733, 0.2356], ["N", 0.5658, 0.5386, 0.7385], ["O", 0.685, 0.213, 0.5378], ["Si", 0.9711, 0.5963, 0.0132], ["Si", 0.7484, 0.1251, 0.1358], ["O", 0.5821, 0.7263, 0.9242], ["N", 0.2848, 0.2443, 0.5749], ["Dy", 0.1933, 0.5439, 0.1402], ["O", 0.2404, 0.3925, 0.0002], ["Dy", 0.4198, 0.7086, 0.2481], ["O", 0.4865, 0.1943, 0.6929], ["O", 0.5044, 0.983, 0.5659], ["O", 0.3243, 0.1817, 0.1987], ["O", 0.4314, 0.5667, 0.3853], ["O", 0.4396, 0.3089, 0.3626], ["Dy", 0.2615, 0.8224, 0.6823], ["Dy", 0.1507, 0.1163, 0.1615], ["Si", 0.9395, 0.1181, 0.3299], ["Dy", 0.0272, 0.3247, 0.5304], ["O", 0.62, 0.9681, 0.7694], ["Dy", 0.4532, 0.0896, 0.8446], ["N", 0.3553, 0.405, 0.7766], ["Si", 0.3973, 0.9459, 0.4684], ["O", 0.0895, 0.134, 0.6121], ["O", 0.7806, 0.9849, 0.0834], ["O", 0.9961, 0.5337, 0.137], ["Si", 0.0688, 0.6451, 0.6016], ["Dy", 0.8339, 0.853, 0.6433], ["O", 0.9309, 0.6779, 0.5678], ["Dy", 0.8834, 0.8477, 0.1816], ["N", 0.6689, 0.5158, 0.4857], ["N", 0.4441, 0.813, 0.718]]}, "run_times": ["r²SCAN and HSE06 on the channel's crystal in our DFT code (4 atoms): 11 s on 16 vCPUs (Intel Xeon).", "melt, quench and vibrations of the glass with PET-MAD, 6 runs (107 atoms): 843 to 2,946 s each on 4 vCPUs (AMD EPYC, Intel Xeon).", "r²SCAN relaxation of the glass in our DFT code, 6 runs (107 atoms): 117 to 665 s each on 16 vCPUs (AMD EPYC, Intel Xeon).", "levels of the glass in our DFT code, once with HSE06 and twice with dielectric-dependent PBE0, 6 runs (107 atoms): 347 to 951 s each on 16 vCPUs (Intel Xeon).", "melt and quench of the insulator on the channel with PET-MAD, 10 runs (291 atoms): 682 to 3,640 s each on 16 vCPUs (AMD EPYC, Intel Xeon).", "r²SCAN relaxation of the stack in our DFT code, 10 runs (381 atoms): 353 to 1,238 s each on 16 vCPUs (AMD EPYC, Intel Xeon)."]}